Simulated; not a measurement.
{"material": "amorphous Hf₅₈La₂₁Si₂₁ oxide", "nominal_atomic_percent": {"Hf": 20.03, "La": 7.25, "O": 65.46, "Si": 7.25}, "how_its_cells_were_made": "The learned potential PET-MAD-S 1.6 cooled 6 melts of about 100 atoms (starting temperature 4000 to 4400 K) at 88 to 98 K/ps, with its pressure corrected to DFT's, to 45% of their starting temperature, and then to 300 K in a few ps. VASP, in r²SCAN+rVV10 without spin, then relaxed each glass's atoms and volume at 0 K. Springs kept the hot anions from pairing. So fast a quench leaves more disorder than a real glass has, and the composition may really crystallise or unmix.", "cells": 6, "density": {"method": "The volume that VASP's r²SCAN+rVV10 gave after the learned potential's quench.", "known_error": "It was 4% from the measured density (root mean square) in 45 oxide glasses and dense films.", "g_per_cm3": 7.42}, "thermal_conductivity": {"method": "Calculated by the harmonic theory of Allen and Feldman, in r²SCAN+rVV10 without spin, by our plane-wave PAW DFT code. That relaxed each cell's atoms again at its volume, to 0.003 eV/Å, and found its force constants by perturbation theory, at 500 eV and Γ. They were interpolated to 4×4×4 wavevectors, with the long-ranged forces of the Born charges. A mode's diffusivity sums its couplings to the others by the heat flux, and we gave that sum's delta function a Gaussian's standard deviation of 1.1 to 1.2 meV, which is four spacings of the lower half of the modes. The modes have Bose–Einstein statistics, and the structure is frozen at every temperature. Anharmonicity, the long free paths of sound waves, any electrons' heat and a film's interfaces are left out.", "known_error": "It usually reads low, and it failed its check on films. For about 55 bulk oxide glasses at room temperature, it gave a median 0.8 of the measured value, and 0.65 to 1.1 for eight in ten. About a quarter of those were measured as diffusivities, which we multiplied by our own heat capacities. For 19 oxide and nitride films the median was 0.8 too, but that range was 0.5 to 1.6, and it predicted the changes between one laboratory's films no better than assuming none. In–Zn and In–Ga–Zn oxides read 0.45 to 0.75, and no oxide of Hf or Zr could be checked. Other temperatures are nearly unchecked, and the cold values can be much lower still, as Si₃N₄'s was at 100 K.", "numerical_tests": "In tests on three to fourteen oxide cells each, other k-points, a higher cutoff or HSE06 moved the value at 300 K by under 2%. Twice the atoms moved Al₂O₃'s by 2%, and SiO₂'s by −1 ± 8%. VASP's force constants, with our own sum, agreed within 3% in two cells.", "cautions": ["Some of these results are doubtful; see the notes after them."], "at_300_k_w_per_m_k": 0.715, "its_standard_error_over_the_cells": 0.01, "by_cell_at_300_k_w_per_m_k": {"1": 0.716, "2": 0.761, "3": 0.666, "4": 0.742, "5": 0.721, "6": 0.685}, "thermal_diffusivity_at_300_k_mm2_per_s": 0.307, "by_temperature_w_per_m_k": {"100 K": 0.366, "150 K": 0.498, "200 K": 0.595, "250 K": 0.665, "300 K": 0.715, "400 K": 0.778, "500 K": 0.814, "600 K": 0.835}, "notes_on_the_results": {"cautions": ["In cell 6, some interpolated modes away from Γ are imaginary, and are left out."]}}, "minimum_thermal_conductivity": {"method": "Cahill and Pohl's formula, for comparison, with the speeds of sound from Voigt's averages of VASP's r²SCAN+rVV10 elastic constants. For those a learned potential proposed how the ions follow a strain.", "known_error": "For about 75 oxides and nitrides, the value at 300 K was a median 1.0 times the measured one, and 0.7 to 1.6 for eight in ten. Such cells' Young's moduli average about a fifth under the measured ones, so the speeds are probably a tenth low.", "longitudinal_and_transverse_speeds_km_per_s": [4.74, 2.52], "at_300_k_w_per_m_k": 0.89, "at_high_temperature_w_per_m_k": 0.98}, "thermodynamics": {"method": "Our harmonic sums over the same r²SCAN+rVV10 modes of our DFT code, at constant volume.", "known_error": "They weren't checked against measurements. They leave out anharmonicity, expansion, the glass transition and the configurational entropy.", "heat_capacity_j_per_g_k": {"100 K": 0.136, "150 K": 0.199, "200 K": 0.249, "250 K": 0.286, "300 K": 0.314, "400 K": 0.352, "500 K": 0.374, "600 K": 0.388}, "vibrational_entropy_at_300_k_j_per_k_and_mole_of_atoms": 20.0, "zero_point_energy_mev_per_atom": 72.0}, "vibrations": {"method": "Our sums over the same harmonic r²SCAN+rVV10 modes and Allen–Feldman diffusivities of our DFT code, with the cells pooled. A participation ratio is 1 where all atoms share a mode's energy equally.", "known_error": "They weren't checked against measurements. In four cells of various glasses, VASP's wavenumbers agreed within about 5 cm⁻¹ (root mean square). So small a cell describes the lowest band poorly, and overstates a localised mode's participation ratio.", "columns": ["per cent of the modes", "their mean diffusivity in mm²/s", "per cent of the conductivity at 300 K", "their mean participation ratio at Γ", "per cent of the infrared intensity at Γ, by the Born charges of every cell"], "by_wavenumber_per_cm": {"0 to 100": [10.7, 0.49, 23.0, 0.21, 1.2], "100 to 200": [18.6, 0.332, 26.2, 0.3, 6.6], "200 to 300": [14.8, 0.253, 14.7, 0.37, 14.1], "300 to 400": [13.2, 0.272, 12.7, 0.33, 21.1], "400 to 500": [12.5, 0.281, 10.7, 0.32, 16.7], "500 to 600": [11.3, 0.262, 7.6, 0.29, 12.8], "600 to 700": [6.1, 0.269, 3.5, 0.22, 6.4], "700 to 800": [3.9, 0.12, 0.8, 0.11, 3.1], "800 to 900": [2.9, 0.057, 0.2, 0.06, 4.8], "900 to 1000": [4.2, 0.111, 0.5, 0.07, 9.3], "1000 to 1100": [1.7, 0.093, 0.1, 0.05, 3.9], "1100 to 1200": [0.1, 0.025, 0.0, 0.02, 0.1]}}, "dielectric_response": {"method": "Perturbation theory in r²SCAN+rVV10 by our DFT code, on a shifted 2×2×2 mesh, with the ions' part from the harmonic modes at Γ. One soft mode can dominate that part in a cell, so these are medians over every cell.", "known_error": "These weren't themselves checked against measurements. In 356 oxide cells both constants were a median 2% above those of a method in VASP, whose static constant erred by about 25% against measured oxides. That one was 1.6 to 1.8 times too high for five of nine films with much La or Zr, and only 0.4 to 0.6 of the four highest measured constants, those of Nb₂O₅, SrTa₂O₆, LaLuO₃ and a bismuth borate.", "electronic_dielectric_constant": 3.94, "static_dielectric_constant": 17.9, "mean_born_charges_e": {"Hf": 4.8, "La": 4.23, "O": -2.34, "Si": 3.45}}, "run_times": ["r²SCAN+rVV10 relaxation, perturbation theory with a field and Allen–Feldman sums in our DFT code, 6 runs (96 to 101 atoms): 691 to 798 s each on 16 vCPUs (AMD EPYC)."]}